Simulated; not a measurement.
{"formula": "CsTl2GaF6", "space_group": "R-3m", "property": "Bader charges", "method": {"name": "r²SCAN, with Bader's analysis of the density", "program": "our DFT code", "known_error": "In our tests on over 100 crystals, our DFT code's and VASP's mean charges of an element differed by 0.01 e in the median, and by about 0.3 e at most, in perchlorates, where our DFT code's match a calculation with all the electrons."}, "notes": ["A Bader charge is not an oxidation state: in a salt it's usually smaller, and in an alloy it also counts how the atoms share the space.", "Our own script averages the atoms' charges, and gives any maximum of the density on a bond between two like atoms of a non-metal or metalloid to those atoms.", "The values leave out spin–orbit coupling.", "The remaining notes are on the crystal's structure and ground state.", "Without spin–orbit coupling, the gap in r²SCAN of a halide of Tl or Pb is typically about 10% too narrow.", "With spin–orbit coupling a gap in r²SCAN is usually too narrow, so it needn't be nearer the real one than the gap without."], "structure": {"cell": {"a": 5.987, "c": 20.186}, "sites": [["Cs", "3a", 0, 0, 0], ["Tl", "6c", 0, 0, 0.2106], ["Ga", "3b", 0, 0, 0.5], ["F", "18h", 0.1524, 0.8476, 0.5526]], "relaxed_in": "r²SCAN", "starting_structure": "a calculated one from the Alexandria database"}, "values": {"mean_charges_e": {"Cs": 0.93, "Tl": 0.86, "Ga": 2.18, "F": -0.8}, "mean_basin_volumes_Å3": {"Cs": 36.7, "Tl": 29.7, "Ga": 6.5, "F": 14.8}}, "ground_state": {"method": "r²SCAN", "program": "our DFT code", "energy_above_hull_meV_per_atom": 13, "magnetic_order": "none"}, "notes_on_the_results": {"notes": ["The basins leave out 8% of the cell, where the density is under 0.001 electrons per bohr³."]}, "run_times": {"this_property": ["Our DFT code, r²SCAN single point with Bader charges (10 atoms, 196 k-points): 13 s on 4 vCPUs (Intel Xeon)."]}}